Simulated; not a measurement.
{"formula": "AgCuIrO4", "space_group": "Imma", "property": "magnetic ordering temperature, exchange couplings and magnons", "method": {"name": "r²SCAN linear response, with a classical Monte Carlo", "program": "The DFT code and UppASD 6.0.2"}, "notes": ["These values belong to the calculated collinear order, which may well not be the real one, and another order would have others.", "The spins are turned slightly, with all the electrons free to relax, and the energy is mapped on E = −Σ J e·e over pairs of unit vectors, so a positive J favours parallel spins.", "The response leaves out the U with which the crystal was relaxed.", "The model leaves out anisotropy, which can hold a collinear order against a small gain.", "The Curie–Weiss temperature is much rougher than an ordering temperature, and can have the wrong sign where couplings compete.", "A coupling's neighbours are the number of such pairs that an atom of its first site has, on average.", "An element's sites are numbered as they come in the structure.", "The values leave out spin–orbit coupling.", "The remaining notes are on the crystal's structure and ground state.", "The magnetic orders were compared without spin–orbit coupling, which is strong on Ir, and can change which is lowest.", "r²SCAN+U can choose the wrong magnetic order, or give one to a crystal that really has none."], "caution": "Some of these results are doubtful; see the notes after them.", "values": {"curie_temperature_K": null, "mean_field_temperature_K": null, "curie_weiss_temperature_K": -118, "model_keeps_the_order": false, "magnon_bandwidth_meV": null, "mean_spins_with_what_they_induce_μB": {"Cu": 0.52, "Ir": 1.46}, "chief_couplings": [{"pair": "Cu–Cu", "distance_Å": 2.83, "neighbours": 2, "spins": "parallel", "J_meV": 0.5}, {"pair": "Cu–Cu", "distance_Å": 6.47, "neighbours": 4, "spins": "parallel", "J_meV": 3.9}, {"pair": "Cu–Cu", "distance_Å": 6.47, "neighbours": 4, "spins": "parallel", "J_meV": 0.0}, {"pair": "Ir–Ir", "distance_Å": 3.09, "neighbours": 2, "spins": "parallel", "J_meV": 18.0}, {"pair": "Ir–Ir", "distance_Å": 5.68, "neighbours": 4, "spins": "parallel", "J_meV": -5.5}, {"pair": "Ir–Ir", "distance_Å": 6.19, "neighbours": 2, "spins": "parallel", "J_meV": -19.7}, {"pair": "Ir–Ir", "distance_Å": 6.47, "neighbours": 4, "spins": "parallel", "J_meV": 4.3}, {"pair": "Ir–Ir", "distance_Å": 6.47, "neighbours": 4, "spins": "parallel", "J_meV": -4.2}, {"pair": "Ir–Ir", "distance_Å": 12.37, "neighbours": 2, "spins": "parallel", "J_meV": 3.1}, {"pair": "Cu–Ir", "distance_Å": 3.23, "neighbours": 4, "spins": "opposed", "J_meV": -13.7}]}, "structure": {"cell": {"a": 5.659, "b": 6.187, "c": 9.848}, "sites": [["Ag", "4e", 0, 0.25, 0.6707], ["Cu", "4c", 0.25, 0.25, 0.25], ["Ir", "4a", 0, 0, 0], ["O", "8h", 0, 0.0452, 0.1977], ["O", "8i", 0.2187, 0.25, 0.9881]], "relaxed_in": "r²SCAN+U (U = 3 eV on Cu)", "starting_structure": "a calculated one from the Alexandria database"}, "ground_state": {"method": "r²SCAN+U", "program": "dft", "energy_above_hull_meV_per_atom": 48, "magnetic_order": "ferrimagnetic"}, "notes_on_the_results": {"notes": ["An oxide or a halide without a gap is often a false metal, whose couplings can be far from the real crystal's.", "In this calculation it is a metal. The moments on Ag (0.11 μB) and O2 (0.20 μB) count as induced, and not as spins. Induced moments are by Hirshfeld's partitioning.", "All of one atom's couplings add up to: Cu +68.1, Ir +56.9 meV. In such a sum each counts as positive where it favours this order. The model fades them out between 12 and 24 Å, and each sum is of the faded ones, though the chief couplings are given whole. Couplings that aren't listed change these sums markedly. In the model, parallel spins lie 54 meV per spin above this order, with the structure held.", "Cooled in UppASD, the model ends in a spiral or canted state, 9.9 meV per spin below this order. That gain is 24.1% of the cooled state's energy. In that state the Ir–Ir pairs at 3.09 Å that are parallel in this order have a mean cosine of 0.00, and the Ir–Ir pairs at 6.19 Å that are parallel in this order have a mean cosine of −1.00.", "In a classical Monte Carlo (UppASD) the cooled state orders at 244 K, against 383 K in mean field. Since that state isn't the collinear order that was calculated, neither of its temperatures is given as a value. Couplings from small turns may not hold so far from the calculated order, so they suggest only that turning some spins would lower it. Pairs with the small moments of Cu carry 48% of the couplings. Such moments change their size as they turn, which the model leaves out, so the temperatures are rough. In a ferrimagnet the Curie–Weiss temperature describes only the susceptibility far above the transition, and says little about the transition itself.", "The response is on a k-mesh of 600 points, with a smearing of 0.1 eV.", "A metal's distant couplings converge slowly. In our test on 142 metals of up to 16 atoms, by the force theorem, a k-mesh 1.5 times as fine, with the couplings faded out by 36 Å, changed the mean-field temperature by a median 1%. It changed those stiffnesses and magnon speeds that we would give as values by a median 3%, and one in ten by over 14%, and it reversed the order's stability against small turns in 9 of the metals.", "The remaining notes are on the crystal's structure and ground state.", "The crystal comes out as a metal with its U, which suits insulators: a U favours moments, and an order of charges or orbitals that would open a gap can be missed."]}, "run_times": {"this_property": ["r²SCAN single point (14 atoms, 96 k-points, spin-polarised, light settings): 44 s on 4 vCPUs (Intel Xeon).", "r²SCAN single point with exchange couplings (14 atoms, 600 k-points, spin-polarised): 5.9 min on 16 vCPUs (Intel Xeon).", "UppASD, classical Heisenberg Monte Carlo temperature scan with the model's ground state (4 spins and 2,716 couplings per cell, supercells of some thousands of spins): 9.4 min on 2 vCPUs (AMD EPYC).", "Together these used 1.9 vCPU-hours."]}}